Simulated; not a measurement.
{"formula": "BaCo2F6", "space_group": "P-31m", "property": "infrared spectrum", "method": {"name": "r²SCAN+U (U = 2.3 eV on Co), from the harmonic vibrations at Γ and the Born charges, with those charges from Berry phases, and with the electronic permittivity in HSE06", "program": "dft", "known_error": "In our tests of r²SCAN on 200 measured infrared and Raman lines of 41 crystals, half of the frequencies were within 1.6% and nine in ten within 7%, soft ones worst, but no intensity was compared with a measurement; none of those tests was on a magnet."}, "notes": ["In our tests HSE06's electronic permittivity was 5% below the measured one in MnO, and 7 to 25% below PBEsol+U's in four oxides.", "By symmetry, the optical modes are 2A1g + 4Eg, seen in Raman spectra alone; 3A2u + 4Eu, seen in infrared spectra alone; and A1u + 2A2g, seen in neither.", "Only a few kinds of bond are examined in naming a mode's motion, so it may also stretch others.", "The lines are at their harmonic, transverse frequencies. Stability away from Γ wasn't calculated. Intensities are areas, averaged over directions and for a mole of the formula as it's written. A relative one has the largest as 100, and is null where symmetry forbids the line. Brackets give the direction of the field that is absorbed. Only the main shares of the kinetic energy are given.", "The remaining notes are on the crystal's structure and ground state.", "In our tests on five chlorides and bromides, the gap in r²SCAN with a U was up to 1.5 eV too narrow. We have tested no fluoride, whose gap may be several eV too narrow.", "r²SCAN+U can choose the wrong magnetic order, or give one to a crystal that really has none."], "caution": "The crystal's structure or ground state is in some doubt; see the notes after the results.", "values": {"infrared_active_lines": 7, "strongest_line_cm-1": 345, "its_intensity_km_per_mol": 1133, "total_intensity_km_per_mol": 1926, "highest_polar_longitudinal_frequency_cm-1": 467, "lines": [{"frequency_cm-1": 72, "symmetry": "A2u (∥ c)", "relative_intensity": 7, "raman_active": false, "kinetic_energy": "F 65%, Ba 34%"}, {"frequency_cm-1": 100, "symmetry": "Eu (⊥ c)", "relative_intensity": 12, "raman_active": false, "kinetic_energy": "Ba 56%, F 31%"}, {"frequency_cm-1": 102, "symmetry": "Eg", "relative_intensity": null, "raman_active": true, "kinetic_energy": "F 97%"}, {"frequency_cm-1": 130, "symmetry": "A2g", "relative_intensity": null, "raman_active": false, "kinetic_energy": "Co 86%"}, {"frequency_cm-1": 174, "symmetry": "Eu (⊥ c)", "relative_intensity": 2, "raman_active": false, "kinetic_energy": "F 76%, Co 19%"}, {"frequency_cm-1": 196, "symmetry": "A1g", "relative_intensity": null, "raman_active": true, "kinetic_energy": "F 100%"}, {"frequency_cm-1": 205, "symmetry": "A2u (∥ c)", "relative_intensity": 2, "raman_active": false, "kinetic_energy": "F 43%, Ba 29%, Co 27%"}, {"frequency_cm-1": 241, "symmetry": "Eg", "relative_intensity": null, "raman_active": true, "kinetic_energy": "Co 61%, F 39%"}, {"frequency_cm-1": 261, "symmetry": "Eg", "relative_intensity": null, "raman_active": true, "kinetic_energy": "F 79%, Co 21%", "motion": "stretches Co–F"}, {"frequency_cm-1": 299, "symmetry": "Eu (⊥ c)", "relative_intensity": 0, "raman_active": false, "kinetic_energy": "F 98%", "motion": "stretches Co–F"}, {"frequency_cm-1": 341, "symmetry": "A2g", "relative_intensity": null, "raman_active": false, "kinetic_energy": "F 86%", "motion": "stretches Co–F"}, {"frequency_cm-1": 345, "symmetry": "Eu (⊥ c)", "relative_intensity": 100, "raman_active": false, "kinetic_energy": "F 64%, Co 36%", "motion": "stretches Co–F"}, {"frequency_cm-1": 346, "symmetry": "A2u (∥ c)", "relative_intensity": 46, "raman_active": false, "kinetic_energy": "F 61%, Co 39%", "motion": "stretches Co–F"}, {"frequency_cm-1": 398, "symmetry": "Eg", "relative_intensity": null, "raman_active": true, "kinetic_energy": "F 85%, Co 15%", "motion": "stretches Co–F"}, {"frequency_cm-1": 407, "symmetry": "A1u", "relative_intensity": null, "raman_active": false, "kinetic_energy": "F 100%", "motion": "stretches Co–F"}, {"frequency_cm-1": 448, "symmetry": "A1g", "relative_intensity": null, "raman_active": true, "kinetic_energy": "F 100%", "motion": "stretches Co–F"}]}, "structure": {"cell": {"a": 5.423, "c": 5.557}, "sites": [["Ba", "1a", 0, 0, 0], ["Co", "2d", "1/3", "2/3", 0.5], ["F", "6k", 0.368, 0, 0.3002]], "relaxed_in": "r²SCAN+U (U = 2.3 eV on Co)", "starting_structure": "a calculated one from the Alexandria database"}, "ground_state": {"method": "r²SCAN+U", "program": "dft", "energy_above_hull_meV_per_atom": 34, "magnetic_order": "ferromagnetic", "kind_of_order_is_decided_in_this_method": false}, "notes_on_the_results": {"notes": ["The Born charges, as means over directions and each element's atoms, are 2.66 for Ba, 2.11 for Co and −1.15 for F. A line's dipole needn't follow from the mean Born charges, since their principal values run from −1.50 to −0.67 for F.", "The remaining notes are on the crystal's structure and ground state.", "The magnetic order is undecided, since the lowest states are too close to rank with confidence."]}, "run_times": {"this_property": ["r²SCAN+U finite-difference Γ-point phonons with their ground state (9 atoms, 81 k-points, spin-polarised): 2.1 min on 16 vCPUs (AMD EPYC).", "r²SCAN+U single point with Berry-phase polarisation, 7 runs (9 atoms, 100 k-points, spin-polarised): 14 to 71 s each on 4 vCPUs (AMD EPYC), summing to 4.2 min.", "HSE06 single point (9 atoms, 3×3×3 k-mesh, spin-polarised): 32 s on 16 vCPUs (AMD EPYC).", "HSE06 DFPT permittivity and Born charges with their ground state (9 atoms, 3×3×3 k-mesh, further k-points of its own for the field's response, spin-polarised): 86 s on 16 vCPUs (AMD EPYC).", "Together these used 82 vCPU-minutes."]}}